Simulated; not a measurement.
{"formula": "Y6Ni2Ir", "space_group": "Immm", "property": "electric field gradients and quadrupole couplings", "method": {"name": "r²SCAN", "program": "our DFT code", "known_error": "These runs use's own PAW data, which differ from the ground state's."}, "notes": ["The gradients are for atoms at rest. Vzz is the tensor's principal value of largest size. A coupling is the size of eQVzz/h, for the isotope's tabulated quadrupole moment Q (Stone, IAEA, INDC(NDS)-0833, 2021). A site's number counts its element's sites in the structure's order.", "Spin–orbit coupling is left out, which can move the gradients at and beside Ir. In our tests it moved some heavy elements' by next to nothing, and Bi's in Bi₂Se₃ by over half."], "caution": "Some of these results are doubtful; see the notes after them.", "structure": {"cell": {"a": 9.405, "b": 9.566, "c": 9.477}, "sites": [["Y", "8l", 0, 0.3179, 0.2587], ["Y", "8m", 0.19, 0, 0.1695], ["Y", "8n", 0.2613, 0.3267, 0], ["Ni", "4g", 0, 0.1638, 0], ["Ni", "4i", 0, 0, 0.3832], ["Ir", "2b", 0, 0.5, 0.5], ["Ir", "2d", 0.5, 0, 0.5]], "relaxed_in": "r²SCAN", "starting_structure": "a calculated one from the Alexandria database"}, "values": {"sites": {"Y1": {"Vzz_1e21_V_per_m2": 5.49, "asymmetry": 0.3}, "Y2": {"Vzz_1e21_V_per_m2": 4.6, "asymmetry": 0.53}, "Y3": {"Vzz_1e21_V_per_m2": 4.77, "asymmetry": 0.97}, "Ni1": {"Vzz_1e21_V_per_m2": 3.22, "asymmetry": 0.46, "isotope": "61Ni", "quadrupole_coupling_size_MHz": 12.6, "highest_NQR_line_MHz": 6.52}, "Ni2": {"Vzz_1e21_V_per_m2": -4.3, "asymmetry": 0.73, "isotope": "61Ni", "quadrupole_coupling_size_MHz": 16.9, "highest_NQR_line_MHz": 9.14}, "Ir1": {"Vzz_1e21_V_per_m2": -32.4, "asymmetry": 0.82, "Vzz_axis": "along a", "isotope": "191Ir", "quadrupole_coupling_size_MHz": 640, "highest_NQR_line_MHz": 354}, "Ir2": {"Vzz_1e21_V_per_m2": 9.16, "asymmetry": 0.6, "Vzz_axis": "along b (towards a neighbouring Ni)", "isotope": "191Ir", "quadrupole_coupling_size_MHz": 181, "highest_NQR_line_MHz": 95.7}}}, "ground_state": {"method": "r²SCAN", "program": "our DFT code", "energy_above_hull_meV_per_atom": 45, "magnetic_order": "none"}, "notes_on_the_results": {"notes": ["By Löwdin's projections in our DFT code, Ir1's d orbitals hold 8.14 electrons, and dxy + dx²−y² − (dxz + dyz)/2 − dz² is +0.01, with z along the axis of Vzz; Ir2's d orbitals hold 8.09 electrons, and dxy + dx²−y² − (dxz + dyz)/2 − dz² is −0.04, with z along the axis of Vzz. These counts move charge from anions to cations, so they compare only between sites with like neighbours, and to about 0.03 electron. A positive imbalance makes Vzz more positive, but uneven p orbitals, which aren't counted, often outweigh it.", "The gradient at Ir1 and Ir2 is less sure than the known error says.", "The gradient at Ni1 and Ni2 is less sure than the known error says. In our repeats of gradients over 0.3 × 10²¹ V/m² that passed our other checks, our DFT code's and VASP's sizes differed by over a quarter at 17 of 48 sites of Ni, against 4% of the sites of most other elements.", "At Y1, Y2, Y3, Ni1 and Ni2, a coarser mesh of k-points may change the gradient by up to a quarter, or by 0.04 × 10²¹ V/m² where it is small.", "Where the asymmetry is near 1, Vzz's sign and axis say little."]}, "run_times": {"this_property": ["Our DFT code, r²SCAN single point with electric field gradients (18 atoms, 500 k-points): 3.4 min on 4 vCPUs (Intel Xeon).", "Our DFT code, r²SCAN single point with electric field gradients on a coarser k-mesh as a check (18 atoms, 6×6×6 k-mesh): 2.8 min on 4 vCPUs (Intel Xeon).", "Our DFT code, r²SCAN single point (18 atoms, 6×6×6 k-mesh): 34 s on 16 vCPUs (Intel Xeon).", "Together these used 34 vCPU-minutes."]}}